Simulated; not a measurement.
{"formula": "LaZnAsO", "space_group": "P4/nmm", "property": "point defect", "of": {"defect": "Zr on La's site"}, "method": {"name": "DD-RSH-CAM supercell at one k-point, with the atoms held where r²SCAN left them after a search in PBEsol, and corrected for its size", "program": "VASP 6.6.1, with our DFT code for the band gap and the permittivities, and pydefect 0.10.1 for the correction", "known_error": "Seventeen donors' levels were 0.19 eV from measured ones on average, but the six deeper than 0.1 eV were 0.4 off and the worst 1.7."}, "notes": ["Charges from +1 to −1 were calculated, in a supercell of 64 atoms whose images lie 11.6 Å apart. There, at one mean-value k-point, away from Γ, VASP relaxed eight defect structures with PBEsol, and then, with r²SCAN, the best at each charge that the defect held. A relaxation stops, often at its first step in the second functional, once it is predicted to gain under 4 meV more in the first or 8 meV in the second, and that gain is counted. One that runs out of steps may have up to 50 meV left. The size correction (after Kumagai and Oba) uses a static permittivity of 20 to 26 by axis.", "Only the nearest neighbours are listed, so longer bonds may be left out.", "In our tests on nine oxides of Zn, Cd or main-group metals, DD-RSH-CAM's gap was always wider than the measured one, by 0.7 eV on average. So this gap may be too wide, and levels may lie nearer one edge or both than is given."], "caution": "Some of these results are doubtful; see the notes after them.", "values": {"host_band_gap_eV": 1.57, "stable_charges": [1, 0], "transition_levels": [{"charges": "+1/0", "above_valence_band_eV": 1.43, "below_conduction_band_eV": 0.13}]}, "structure": {"origin_choice": 2, "cell": {"a": 4.09, "c": 9.109}, "sites": [["La", "2c", 0.25, 0.25, 0.3662], ["Zn", "2a", 0.75, 0.25, 0], ["As", "2c", 0.25, 0.25, 0.8314], ["O", "2b", 0.75, 0.25, 0.5]], "relaxed_in": "r²SCAN", "starting_structure": "a calculated one from the Materials Project"}, "ground_state": {"method": "r²SCAN", "program": "our DFT code", "energy_above_hull_meV_per_atom": 0, "magnetic_order": "none"}, "notes_on_the_results": {"notes": ["VASP then ran DD-RSH-CAM on two of the defect's structures and on the perfect cell, with the atoms held. Those are the states that were stable in r²SCAN or might become so, with any other spin that lay lowest in PBEsol but that neither of the two could hold, and the hybrid hasn't tested any other charge. The valence-band top is the perfect cell's highest level, moved by r²SCAN's step from its k-point to the true top, and the gap of 1.6 eV is DD-RSH-CAM's by our DFT code. DD-RSH-CAM's share of exact exchange falls from 100% at short range to 11% at long range, which is the inverse of the crystal's electronic permittivity, and is half way between at 0.4 Å.", "As the Fermi level rises through the gap, the defect's charge goes from +1 to 0. (+1/0) lies 1.43 eV above the valence-band top and 0.13 eV below the conduction-band bottom. No negative state was found to be stable in the gap.", "Counting from the valence-band top, the study from r²SCAN's energies, in HSE06's gap of 1.3 eV, has (+1/0) at 1.30 eV. That puts (+1/0) 0.01 eV below HSE06's conduction-band bottom.", "At a charge of +1, it has 4 O at 2.06 Å, where La had 4 O at 2.38 Å, and lies 0.4 Å off the site. At a charge of 0, with one unpaired electron and 76% of the atoms' spin on one Zr, it has 4 O at 2.08 Å, where La had 4 O at 2.38 Å, and lies 0.5 Å off the site.", "At a charge of +1, DD-RSH-CAM leaves a force of 0.8 eV/Å, net of any in the perfect cell, on an atom, so that state might gain up to some tenths of an eV by relaxing.", "Where Zr has a partly filled d or f shell, its levels are less sure, since its structures and spins come from semilocal functionals, and a hybrid too can misplace such a shell. At a charge of −1 the extra electrons spread widely from each of the search's usual starting structures that settled in PBEsol, whose conduction band lies too low. So three distorted starting structures were relaxed again at a k-point where that band lies 0.68 eV higher. None gave a settled structure with those electrons localised in the gap. A DX centre isn't ruled out.", "The remaining notes are on the crystal's structure and ground state.", "At its size, the gap in r²SCAN is typically 20 to 40% too narrow, by our tests, and can be under half the real one."]}, "run_times": {"this_property": ["Our DFT code, r²SCAN DFPT permittivity and Born charges with their ground state (8 atoms, 144 k-points, 1,152-point k-mesh for the density and further k-points of its own for the field's response): 2.0 min on 4 vCPUs (Intel Xeon 6975P-C).", "Our DFT code, RPA@r²SCAN dielectric matrix at one q-point with its ground state (8 atoms, 4 k-points, 636 empty bands, 150 eV screening cutoff): 12 s on 16 vCPUs (AMD EPYC).", "Our DFT code, DD-RSH-CAM single point (8 atoms, 147 k-points): 44 s on 16 vCPUs (AMD EPYC).", "Our DFT code, DD-RSH-CAM's screened stand-in single point with band energies (8 atoms, 147 k-points, bands at 3 k-points): 1.8 min on 16 vCPUs (AMD EPYC).", "Our DFT code, r²SCAN single point (8 atoms, 64 k-points): 7 s on 4 vCPUs (AMD EPYC).", "Our DFT code, HSE06 single point with band energies (8 atoms, 147 k-points, bands at 3 k-points): 74 s on 16 vCPUs (AMD EPYC).", "Our DFT code, r²SCAN single point with band energies (8 atoms, 128 k-points, bands at 4 k-points): 8 s on 4 vCPUs (AMD EPYC).", "Our DFT code, r²SCAN DFPT Γ-point phonons, permittivity and Born charges with their ground state (8 atoms, 144 k-points, 1,152-point k-mesh for the density and further k-points of its own for the field's response): 57 s on 16 vCPUs (AMD EPYC).", "pydefect, finite-size charge corrections, 9 runs: 2 to 3 s each on 4 vCPUs (AMD EPYC), summing to 20 s.", "Its runs, timed or not, include those on the perfect crystal, and the semilocal search for the defect's structures."]}}